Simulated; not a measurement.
{"formula": "La2YZrP4", "space_group": "P2/m", "property": "orbital make-up of the electronic states", "method": {"name": "r²SCAN, with Löwdin's projections of the states", "program": "our DFT code", "known_error": "In our tests on 61 crystals, our DFT code and VASP agreed within 0.05 eV on a centre and 1 point on a share nine times in ten, but another choice of orbitals often changes a share by 10 to 60% of itself, and typically moves a centre by 0.1 eV, or by 0.3 for an early metal's d and 0.7 for a metal's p."}, "notes": ["Our DFT code projects the states on free atoms' orbitals, made orthogonal by Löwdin's method, and our own script averages over energy, so counts and shares are approximate.", "A shell's centre is the mean energy of the middle 80% of its filled states, over all its element's atoms, and its marks are the means around their 10% and 90% points. Its count includes its share of the bonds, so a formally empty shell has one too.", "Energies are from the Fermi level, and states are counted down to −12 eV, or −17 for La 5d, Y 4d, Zr 4d and P 3p. A shell may have gaps between its marks, so its centre is a mean and needn't be a level. Weight in a distant band can pull a mark far out, and the centre too.", "Densities of states are of both spins, and are converged to about 5%, except beside narrow peaks and in dips. Those at the Fermi level are averaged over about 0.1 eV, so beside a steep edge they take in its tail.", "The rest of the states lies in shells that aren't named, such as most elements' outer s, or in no orbital, as between the atoms. Most metals' empty p shells aren't projected on, so their neighbours' counts and shares take in part of that weight.", "The d shells of La and Y are wide enough to take in part of the neighbours' states, so their weight in the filled states and at the Fermi level can be too high.", "The f shell of La is empty in the free atom, so its count is mixed in from other states, and its weight in the filled states and at the Fermi level depends much on the projection."], "values": {"filled_shells": {"La 5d": {"electrons_per_atom": 2.1, "centre_eV": null, "lower_mark_eV": null, "upper_mark_eV": -1.2}, "La 4f": {"electrons_per_atom": 0.2, "centre_eV": -2.08, "lower_mark_eV": -5.4, "upper_mark_eV": -0.5}, "Y 4d": {"electrons_per_atom": 2.0, "centre_eV": null, "lower_mark_eV": null, "upper_mark_eV": -1.4}, "Zr 4d": {"electrons_per_atom": 2.7, "centre_eV": null, "lower_mark_eV": null, "upper_mark_eV": -1.1}, "P 3p": {"electrons_per_atom": 3.9, "centre_eV": -2.75, "lower_mark_eV": -4.0, "upper_mark_eV": -1.6}}, "states_at_the_fermi_level_per_eV_per_atom": 0.23, "mean_states_per_eV_per_atom_in_ranges_from_the_fermi_level": {"−1.5 to 0 eV": 0.17, "−0.3 to 0 eV": 0.2, "0 to 0.3 eV": 0.33, "0 to 1.5 eV": 0.46}, "shares_at_the_fermi_level_percent": {"La 5d": 30, "Zr 4d": 29, "P 3p": 18, "Y 4d": 11, "La 4f": 7, "the rest": 5}, "states_at_the_fermi_level_per_eV_per_atom_of_its_element": {"La 5d": 0.28, "La 4f": 0.062, "Y 4d": 0.21, "Zr 4d": 0.54, "P 3p": 0.082}}, "structure": {"cell": {"a": 7.023, "b": 4.051, "c": 7.084, "beta": 109.15}, "sites": [["La", "1a", 0, 0, 0], ["La", "1e", 0.5, 0.5, 0], ["Y", "1f", 0, 0.5, 0.5], ["Zr", "1g", 0.5, 0, 0.5], ["P", "2m", 0.2524, 0, 0.7282], ["P", "2n", 0.2673, 0.5, 0.2766]], "relaxed_in": "r²SCAN", "starting_structure": "a calculated one from the Alexandria database"}, "ground_state": {"method": "r²SCAN", "program": "our DFT code", "energy_above_hull_meV_per_atom": 29, "magnetic_order": "none"}, "notes_on_the_results": {"notes": ["Part of La 5d lies far down, among the s bands, which pull its lower mark down to −9.2 eV, and can pull its centre too, which comes out at −3.23 eV, so neither is given as a value.", "Part of Y 4d lies far down, among the s bands, which pull its lower mark down to −9.4 eV, and can pull its centre too, which comes out at −3.26 eV, so neither is given as a value.", "Part of Zr 4d lies far down, among the s bands, which pull its lower mark down to −7.4 eV, and can pull its centre too, which comes out at −2.98 eV, so neither is given as a value.", "Within 1.5 eV of the Fermi level the density of states, per eV and atom and averaged over about 0.1 eV, is highest (0.62) at the upper end of that range. Within 1.5 eV of the Fermi level it is lowest (0.085) at −0.90 eV."]}, "run_times": {"this_property": ["Our DFT code, r²SCAN single point with density of states (8 atoms, 324 k-points, 1,600-point k-mesh for the density of states): 30 s on 16 vCPUs (AMD EPYC)."]}}